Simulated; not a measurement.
{"material": "La₀.₅Y₀.₅Sc₀.₇₅In₀.₂₅O₃/La₀.₅Y₀.₅Al₀.₅Sc₀.₅O₃ on SrTiO₃(001)", "family": "junctions of perovskite oxides", "design": {"substrate": "SrTiO3", "face": "001", "first": "La0.5Y0.5Sc0.75In0.25O3", "second": "La0.5Y0.5Al0.5Sc0.5O3"}, "junction": "La₀.₅Y₀.₅Sc₀.₇₅In₀.₂₅O₃/La₀.₅Y₀.₅Al₀.₅Sc₀.₅O₃ on SrTiO₃(001)", "structure": "perovskite", "substrate": "SrTiO₃", "face": "(001)", "method": {"program": "dft", "version": "0.2.0 for most permittivities and relaxations of superlattices", "settings": "PAW at 520 eV. Each layer is relaxed in r²SCAN as a strained bulk crystal. Its band edges are those of a dielectric-dependent hybrid, which is PBE0 with its share of exact exchange set once to the inverse of the layer's electronic permittivity in r²SCAN. r²SCAN adds the shifts from a finer k-mesh and from spin–orbit coupling. The potentials at the atoms of an r²SCAN superlattice line up the two layers, whose middles are held while the interfaces relax, and the barriers are the mean of its two interfaces'."}, "check_against_measurements": {"summary": "The barrier for holes was compared with five measured junctions (Schafranek et al., 2011; Treske et al., 2015; Baniecki et al., 2017; Kim et al., 2019; Hoffmann et al., 2026), which are too few for a verdict. Two of the five are photoemission values that their authors think 0.3 and 0.4 eV too small, and two more junctions were left out since laboratories disagree. Its mean error was 0.58 eV in a value, more than the measured values' mean size of 0.34 eV, and 0.43 eV in a change between two junctions, which beats predicting no change (0.73 eV) only through one of the five. Two barriers calculated as 1.1 eV were measured as 0.16 and 0.30 eV, and one calculated as −0.54 eV as 0.15 eV. HSE06, which hadn't been chosen beforehand, did better on the same five, with 0.37 eV in a value and 0.16 eV in a change. The barrier for electrons did worse than predicting no change, with a mean error of 1.2 eV on six junctions, whose values were derived from valence offsets and gaps, or from tunnelling fits that their authors call underestimates (Kim et al., 2017 and 2019; Cho et al., 2021). Alloys and the gaps are unchecked.", "properties": {"barrier for holes": {"bar": "missed, with too few cases, an error in a change of 0.43 eV, against a bar of 0.35 and 0.73 for predicting no change, and an error in a value of 0.58 eV, against a bar of 0.17", "least_change_taken_as_resolved": "0.75 eV"}}, "failed": {"barrier for electrons": "an error in a change of 0.83 eV, against a bar of 0.13 and 0.27 for predicting no change"}}, "warnings": "An alloy is one small ordered cell, the interfaces are undoped, and the atoms don't vibrate. Whether a layer could be grown, or would relax its strain, separate or take another structure, is untested. Each bulk layer keeps a centre of inversion, so a ferroelectric is calculated unpolarised. The superlattice's free planes can polarise. In five junctions with a titanate, barring their moves in the plane changed the r²SCAN line-up by up to 0.05 eV. Relaxed in the DFT code's r²SCAN, eleven alloys' lattice constants lay from 0.1% below to 0.8% above the interpolated ones, so an alloy's strains can be out by that much. Two B cations in equal amounts are in rock-salt order, whose gap may be far from a random alloy's. The layers share an AO plane at one interface and a BO₂ plane at the other, and the barriers are the mean of the two. Those planes leave no charge even where the cations' valences differ, so any electron gas is left out.", "definitions": "The barrier for electrons is the second layer's conduction edge less the first's, and that for holes is the first's valence edge less the second's. Of the four methods, the last is the result, and the only one that the check against measurements speaks of. The substrate only sets the lattice in the plane. Strain is positive under tension, against a lattice that in an alloy is interpolated linearly between calculated ones.", "barriers_from_the_first_layer_into_the_second_eV": {"r²SCAN": {"electrons": -0.113, "holes": 0.174}, "HSE06": {"electrons": -0.167, "holes": 0.197}, "dielectric-dependent hybrid": {"electrons": -0.136, "holes": 0.224}, "that hybrid with spin–orbit coupling": {"electrons": -0.136, "holes": 0.212}}, "calculated_alignment": "staggered (type II)", "layers": [{"material": "La₀.₅Y₀.₅Sc₀.₇₅In₀.₂₅O₃", "is_an_ordered_model_of_an_alloy": true, "strains_along_the_cell_vectors_in_the_plane_percent": [-2.73, -2.73], "principal_strains_in_the_plane_percent": [-2.73, -2.73], "strain_along_the_growth_percent": 3.24, "mean_bonds_A": {"In–O": 2.139, "Sc–O": 2.089}, "mean_B_O_B_angles_degrees": {"in the plane": 142.4, "across the plane": 144.7}, "electronic_permittivity_r2scan": 4.43, "share_of_exact_exchange": 0.226, "orbitals_of_the_edges_r2scan": {"valence": {"O 2p": 0.943, "In 4d": 0.022, "Sc 3p": 0.005, "La 5p": 0.009, "La 5d": 0.011}, "conduction": {"O 2p": 0.057, "Sc 3d": 0.626, "La 5d": 0.095, "La 4f": 0.196, "Y 4d": 0.017}}, "gap_eV": {"r²SCAN": 4.776, "HSE06": 6.088, "dielectric-dependent hybrid": 6.595, "that hybrid with spin–orbit coupling": 6.597}, "structure_before_relaxing_A": {"symbols": ["O", "O", "O", "O", "O", "O", "O", "O", "O", "O", "O", "O", "In", "Sc", "Sc", "Sc", "La", "Y", "La", "Y"], "cell": [[5.524, 0.0, 0.0], [0.0, 5.524, 0.0], [0.0, 0.0, 8.166475]], "positions": [[1.2429, 1.5191, -0.204145], [4.0049, 1.2429, 0.204145], [1.5191, 4.2811, -0.204145], [4.2811, 4.0049, 0.204145], [0.276223, 0.0, 2.041619], [2.485777, 2.762, 2.041619], [1.2429, 1.5191, 4.287382], [4.0049, 1.2429, 3.879093], [1.5191, 4.2811, 4.287382], [4.2811, 4.0049, 3.879093], [-0.276223, 0.0, 6.124856], [3.038223, 2.762, 6.124856], [0.0, 0.0, 0.0], [2.762, 2.762, 0.0], [0.0, 0.0, 4.083237], [2.762, 2.762, 4.083237], [2.762, 0.0, 2.041619], [0.0, 2.762, 2.041619], [2.762, 0.0, 6.124856], [0.0, 2.762, 6.124856]]}, "structure_after_relaxing_A": {"symbols": ["O", "O", "O", "O", "O", "O", "O", "O", "O", "O", "O", "O", "In", "Sc", "Sc", "Sc", "La", "Y", "La", "Y"], "cell": [[5.524, 0.0, 0.0], [0.0, 5.524, 0.0], [-0.054357, 0.0075, 8.292635]], "positions": [[1.041471, 1.719797, 7.692887], [3.833987, 1.123862, 0.50151], [1.635656, 4.407638, 7.791126], [4.428172, 3.811703, 0.599749], [0.518201, 0.299483, 2.123404], [2.052629, 2.907232, 2.072999], [1.052307, 1.693137, 4.686552], [3.844506, 1.120337, 3.694196], [1.625137, 4.411162, 4.598439], [4.417336, 3.838363, 3.606083], [4.951442, -0.291983, 6.169231], [3.417014, 2.624268, 6.219636], [-0.0, 0.0, -0.0], [2.762, 2.762, 0.0], [-0.027179, 0.00375, 4.146318], [2.734821, 2.76575, 4.146318], [2.808896, -0.251876, 2.092449], [-0.13307, 2.486547, 2.11194], [2.660747, 0.259376, 6.200187], [0.078713, 3.044953, 6.180695]]}}, {"material": "La₀.₅Y₀.₅Al₀.₅Sc₀.₅O₃", "is_an_ordered_model_of_an_alloy": true, "strains_along_the_cell_vectors_in_the_plane_percent": [0.86, 0.86], "principal_strains_in_the_plane_percent": [0.86, 0.86], "strain_along_the_growth_percent": -0.28, "mean_bonds_A": {"Al–O": 1.93, "Sc–O": 2.092}, "mean_B_O_B_angles_degrees": {"in the plane": 151.5, "across the plane": 149.3}, "electronic_permittivity_r2scan": 4.33, "share_of_exact_exchange": 0.231, "orbitals_of_the_edges_r2scan": {"valence": {"O 2p": 0.96, "La 5p": 0.015, "La 5d": 0.01, "Y 4d": 0.009}, "conduction": {"O 2s": 0.018, "O 2p": 0.047, "Al 3p": 0.011, "Sc 3d": 0.432, "La 5d": 0.138, "La 4f": 0.211, "Y 4d": 0.141}}, "gap_eV": {"r²SCAN": 4.837, "HSE06": 6.118, "dielectric-dependent hybrid": 6.683, "that hybrid with spin–orbit coupling": 6.673}, "structure_before_relaxing_A": {"symbols": ["O", "O", "O", "O", "O", "O", "O", "O", "O", "O", "O", "O", "Al", "Sc", "Sc", "Al", "La", "Y", "La", "Y"], "cell": [[5.524, 0.0, 0.0], [0.0, 5.524, 0.0], [0.0, 0.0, 7.706389]], "positions": [[1.2429, 1.5191, -0.192651], [4.0049, 1.2429, 0.192651], [1.5191, 4.2811, -0.192651], [4.2811, 4.0049, 0.192651], [0.276213, 0.0, 1.926597], [2.485787, 2.762, 1.926597], [1.2429, 1.5191, 4.045846], [4.0049, 1.2429, 3.660544], [1.5191, 4.2811, 4.045846], [4.2811, 4.0049, 3.660544], [-0.276213, 0.0, 5.779792], [3.038213, 2.762, 5.779792], [0.0, 0.0, 0.0], [2.762, 2.762, 0.0], [0.0, 0.0, 3.853195], [2.762, 2.762, 3.853195], [2.762, 0.0, 1.926597], [0.0, 2.762, 1.926597], [2.762, 0.0, 5.779792], [0.0, 2.762, 5.779792]]}, "structure_after_relaxing_A": {"symbols": ["O", "O", "O", "O", "O", "O", "O", "O", "O", "O", "O", "O", "Al", "Sc", "Sc", "Al", "La", "Y", "La", "Y"], "cell": [[5.524, 0.0, 0.0], [0.0, 5.524, 0.0], [0.047036, -0.035615, 7.723957]], "positions": [[1.099767, 1.567964, 7.322776], [3.995384, 1.109868, 0.317873], [1.575652, 4.378517, 7.406084], [4.471268, 3.920421, 0.401181], [0.443628, 0.217237, 1.842278], [2.204119, 2.807015, 2.017328], [1.23193, 1.656579, 4.283982], [3.900983, 1.217372, 3.517616], [1.670053, 4.271013, 4.206341], [4.339106, 3.831806, 3.439975], [5.127408, -0.252852, 5.881679], [3.366917, 2.68137, 5.706629], [0.0, 0.0, -0.0], [2.762, 2.762, -0.0], [0.023518, -0.017808, 3.861978], [2.785518, 2.744192, 3.861978], [2.813767, -0.21451, 1.937306], [-0.051463, 2.491607, 1.909315], [2.757269, 0.178895, 5.78665], [0.098499, 2.996778, 5.814642]]}}], "superlattice": {"thicknesses_A": {"La₀.₅Y₀.₅Al₀.₅Sc₀.₅O₃": 21.2, "La₀.₅Y₀.₅Sc₀.₇₅In₀.₂₅O₃": 27.0}, "atoms_held": [1, 3, 6, 8, 11, 14, 17, 20, 23, 26, 29, 31, 34, 36, 39, 42, 45, 48, 51, 53, 56, 59, 63, 66, 70, 73, 76, 79, 82, 85, 89, 92, 95, 98, 102, 105, 108, 111, 115, 118], "structure_before_relaxing_A": {"symbols": ["O", "O", "O", "O", "O", "O", "O", "O", "O", "O", "O", "O", "O", "O", "O", "O", "O", "O", "O", "O", "O", "O", "O", "O", "O", "O", "O", "O", "O", "O", "O", "O", "O", "Al", "Al", "Al", "Sc", "Sc", "Sc", "Sc", "Sc", "Al", "Al", "Al", "La", "La", "La", "Y", "Y", "Y", "La", "La", "Y", "Y", "Y", "O", "O", "O", "O", "O", "O", "O", "O", "O", "O", "O", "O", "O", "O", "O", "O", "O", "O", "O", "O", "O", "O", "O", "O", "O", "O", "O", "O", "O", "O", "O", "O", "O", "O", "O", "O", "O", "O", "O", "In", "In", "In", "Sc", "Sc", "Sc", "Sc", "Sc", "Sc", "Sc", "Sc", "Sc", "Sc", "La", "La", "La", "Y", "Y", "Y", "La", "La", "La", "La", "Y", "Y", "Y"], "cell": [[5.524, 0.0, 0.0], [0.0, 5.524, 0.0], [-0.047311, -0.073566, 48.191946]], "positions": [[1.00542, 1.530013, 47.790765], [1.099767, 1.567964, 7.322776], [1.146803, 1.532349, 15.046733], [4.04242, 1.074253, 8.04183], [4.089456, 1.038638, 15.765787], [1.481305, 4.340566, 47.874073], [1.575652, 4.378517, 7.406084], [1.622688, 4.342902, 15.130041], [4.518304, 3.884806, 8.125138], [4.56534, 3.849191, 15.849095], [0.443628, 0.217237, 1.842278], [0.490664, 0.181622, 9.566235], [0.5377, 0.146007, 17.290192], [2.204119, 2.807015, 2.017328], [2.251155, 2.7714, 9.741285], [2.298191, 2.735785, 17.465242], [1.23193, 1.656579, 4.283982], [1.278966, 1.620964, 12.007939], [1.326002, 1.585349, 19.731896], [3.900983, 1.217372, 3.517616], [3.948019, 1.181757, 11.241573], [3.995055, 1.146142, 18.96553], [1.670053, 4.271013, 4.206341], [1.717089, 4.235398, 11.930298], [1.764125, 4.199783, 19.654255], [4.339106, 3.831806, 3.439975], [4.386142, 3.796191, 11.163932], [4.433178, 3.760576, 18.887889], [5.127408, 5.271148, 5.881679], [5.174444, 5.235533, 13.605636], [3.366917, 2.68137, 5.706629], [3.413953, 2.645755, 13.430586], [3.460989, 2.61014, 21.154543], [0.0, 0.0, 0.0], [0.047036, 5.488385, 7.723957], [0.094072, 5.45277, 15.447914], [2.809036, 2.726385, 7.723957], [2.856072, 2.69077, 15.447914], [0.023518, 5.506192, 3.861978], [0.070554, 5.470577, 11.585935], [0.11759, 5.434962, 19.309892], [2.785518, 2.744192, 3.861978], [2.832554, 2.708577, 11.585935], [2.87959, 2.672962, 19.309892], [2.813767, 5.30949, 1.937306], [2.860803, 5.273875, 9.661263], [2.907839, 5.23826, 17.38522], [5.472537, 2.491607, 1.909315], [-0.004427, 2.455992, 9.633272], [0.042609, 2.420377, 17.357229], [2.757269, 0.178895, 5.78665], [2.804305, 0.14328, 13.510607], [0.098499, 2.996778, 5.814642], [0.145535, 2.961163, 13.538599], [0.192571, 2.925548, 21.262556], [1.211588, 1.616231, 22.714292], [1.157231, 1.623731, 31.006927], [1.102874, 1.631231, 39.299562], [3.949747, 1.027796, 23.81555], [3.89539, 1.035296, 32.108185], [3.841033, 1.042796, 40.40082], [3.833987, 1.123862, 0.50151], [1.805773, 4.304072, 22.812531], [1.751416, 4.311572, 31.105166], [1.697059, 4.319072, 39.397801], [4.543932, 3.715637, 23.913789], [4.489575, 3.723137, 32.206424], [4.435218, 3.730637, 40.499059], [4.428172, 3.811703, 0.599749], [0.633961, 0.203417, 25.437444], [0.579604, 0.210917, 33.730079], [0.525247, 0.218417, 42.022714], [2.168389, 2.811166, 25.387039], [2.114032, 2.818666, 33.679674], [2.059675, 2.826166, 41.972309], [1.168067, 1.597071, 28.000592], [1.11371, 1.604571, 36.293227], [1.059353, 1.612071, 44.585862], [3.960266, 1.024271, 27.008236], [3.905909, 1.031771, 35.300871], [3.851552, 1.039271, 43.593506], [1.740897, 4.315096, 27.912479], [1.68654, 4.322596, 36.205114], [1.632183, 4.330096, 44.497749], [4.533096, 3.742297, 26.920123], [4.478739, 3.749797, 35.212758], [4.424382, 3.757297, 43.505393], [5.121559, 5.128451, 21.190636], [5.067202, 5.135951, 29.483271], [5.012845, 5.143451, 37.775906], [4.958488, 5.150951, 46.068541], [3.532774, 2.528202, 29.533676], [3.478417, 2.535702, 37.826311], [3.42406, 2.543202, 46.118946], [0.11576, 5.427934, 23.31404], [0.061403, 5.435434, 31.606675], [0.007046, 5.442934, 39.89931], [2.87776, 2.665934, 23.31404], [2.823403, 2.673434, 31.606675], [2.769046, 2.680934, 39.89931], [2.762, 2.762, -0.0], [0.088581, 5.431684, 27.460358], [0.034224, 5.439184, 35.752993], [-0.020133, 5.446684, 44.045628], [2.850581, 2.669684, 27.460358], [2.796224, 2.677184, 35.752993], [2.741867, 2.684684, 44.045628], [2.924656, 5.176058, 25.406489], [2.870299, 5.183558, 33.699124], [2.815942, 5.191058, 41.991759], [-0.01731, 2.390481, 25.42598], [5.452333, 2.397981, 33.718615], [5.397976, 2.405481, 42.01125], [2.830864, 0.15581, 21.221592], [2.776507, 0.16331, 29.514227], [2.72215, 0.17081, 37.806862], [2.667793, 0.17831, 46.099497], [0.194473, 2.948887, 29.494735], [0.140116, 2.956387, 37.78737], [0.085759, 2.963887, 46.080005]]}, "structure_after_relaxing_A": {"symbols": ["O", "O", "O", "O", "O", "O", "O", "O", "O", "O", "O", "O", "O", "O", "O", "O", "O", "O", "O", "O", "O", "O", "O", "O", "O", "O", "O", "O", "O", "O", "O", "O", "O", "Al", "Al", "Al", "Sc", "Sc", "Sc", "Sc", "Sc", "Al", "Al", "Al", "La", "La", "La", "Y", "Y", "Y", "La", "La", "Y", "Y", "Y", "O", "O", "O", "O", "O", "O", "O", "O", "O", "O", "O", "O", "O", "O", "O", "O", "O", "O", "O", "O", "O", "O", "O", "O", "O", "O", "O", "O", "O", "O", "O", "O", "O", "O", "O", "O", "O", "O", "O", "In", "In", "In", "Sc", "Sc", "Sc", "Sc", "Sc", "Sc", "Sc", "Sc", "Sc", "Sc", "La", "La", "La", "Y", "Y", "Y", "La", "La", "La", "La", "Y", "Y", "Y"], "cell": [[5.524, 0.0, 0.0], [0.0, 5.524, 0.0], [-0.047311, -0.073566, 48.191946]], "positions": [[1.030738, 1.507286, 47.727785], [1.099767, 1.567964, 7.322776], [1.145345, 1.532005, 15.049501], [4.04242, 1.074253, 8.04183], [4.091444, 1.032532, 15.76534], [1.492555, 4.32214, 47.78549], [1.575652, 4.378517, 7.406084], [1.625227, 4.338183, 15.124172], [4.518304, 3.884806, 8.125138], [4.568654, 3.843669, 15.838626], [0.461841, 0.203716, 1.797763], [0.490664, 0.181622, 9.566235], [0.545051, 0.12937, 17.276545], [2.216822, 2.800059, 1.970385], [2.251155, 2.7714, 9.741285], [2.308822, 2.735681, 17.461969], [1.238976, 1.652865, 4.258402], [1.278966, 1.620964, 12.007939], [1.351021, 1.564357, 19.701454], [3.90713, 1.206033, 3.485235], [3.948019, 1.181757, 11.241573], [4.022177, 1.147986, 18.958423], [1.684249, 4.266479, 4.178922], [1.717089, 4.235398, 11.930298], [1.787809, 4.186631, 19.665493], [4.351239, 3.81982, 3.406219], [4.386142, 3.796191, 11.163932], [4.455323, 3.734213, 18.869474], [5.134258, 5.266672, 5.863872], [5.174444, 5.235533, 13.605636], [3.37315, 2.67387, 5.691749], [3.413953, 2.645755, 13.430586], [3.500163, 2.56918, 21.214501], [0.011426, -0.00839, -0.074567], [0.047036, 5.488385, 7.723957], [0.096112, 5.444685, 15.441833], [2.809036, 2.726385, 7.723957], [2.859866, 2.688918, 15.446517], [0.034883, 5.496808, 3.829192], [0.070554, 5.470577, 11.585935], [0.124469, 5.41827, 19.289396], [2.796331, 2.738124, 3.833079], [2.832554, 2.708577, 11.585935], [2.906543, 2.668309, 19.315045], [2.830984, 5.302366, 1.89045], [2.860803, 5.273875, 9.661263], [2.916184, 5.233391, 17.389055], [5.4862, 2.480226, 1.870611], [-0.004427, 2.455992, 9.633272], [0.05522, 2.405159, 17.330581], [2.760607, 0.175184, 5.771298], [2.804305, 0.14328, 13.510607], [0.104042, 2.991802, 5.799224], [0.145535, 2.961163, 13.538599], [0.19982, 2.905342, 21.161756], [1.169176, 1.652292, 22.714075], [1.157231, 1.623731, 31.006927], [1.103923, 1.627581, 39.301713], [3.914668, 1.015374, 23.773542], [3.89539, 1.035296, 32.108185], [3.840856, 1.063489, 40.451629], [4.019829, 1.097691, 0.274358], [1.853391, 4.369392, 22.921313], [1.751416, 4.311572, 31.105166], [1.68393, 4.324476, 39.41173], [4.538794, 3.704905, 23.927577], [4.489575, 3.723137, 32.206424], [4.414128, 3.750319, 40.546152], [4.489973, 3.913273, 0.352402], [0.617506, 0.217154, 25.454819], [0.579604, 0.210917, 33.730079], [0.500224, 0.237756, 42.087629], [2.162636, 2.807402, 25.400403], [2.114032, 2.818666, 33.679674], [2.027546, 2.833342, 42.008095], [1.160426, 1.603794, 28.008637], [1.11371, 1.604571, 36.293227], [1.008257, 1.639129, 44.686008], [3.953423, 1.033466, 27.010723], [3.905909, 1.031771, 35.300871], [3.806708, 1.035628, 43.68003], [1.730353, 4.319348, 27.917762], [1.68654, 4.322596, 36.205114], [1.612955, 4.358012, 44.543358], [4.523237, 3.753071, 26.930362], [4.478739, 3.749797, 35.212758], [4.381618, 3.781138, 43.571596], [5.162058, 5.126458, 21.263807], [5.061268, 5.140429, 29.49049], [5.012845, 5.143451, 37.775906], [5.016043, 5.203251, 46.23114], [3.529974, 2.531068, 29.538333], [3.478417, 2.535702, 37.826311], [3.346775, 2.592311, 46.126501], [0.118155, 5.431459, 23.3578], [0.061403, 5.435434, 31.606675], [-0.001101, 5.45366, 39.931316], [2.853196, 2.675454, 23.322313], [2.823403, 2.673434, 31.606675], [2.755221, 2.68802, 39.924185], [2.788246, 2.747344, -0.053604], [0.078354, 5.440515, 27.472472], [0.034224, 5.439184, 35.752993], [-0.038572, 5.463479, 44.128061], [2.843663, 2.674845, 27.466352], [2.796224, 2.677184, 35.752993], [2.684458, 2.688494, 44.089499], [2.917769, 5.178333, 25.403019], [2.870299, 5.183558, 33.699124], [2.800356, 5.203492, 42.043263], [-0.02135, 2.404856, 25.445368], [5.452333, 2.397981, 33.718615], [5.360966, 2.425178, 42.074568], [2.838555, 0.148655, 21.266713], [2.771178, 0.166971, 29.515679], [2.72215, 0.17081, 37.806862], [2.667799, 0.142467, 46.16107], [0.190512, 2.953545, 29.50168], [0.140116, 2.956387, 37.78737], [0.027506, 2.962483, 46.242758]]}}, "run_times": ["r²SCAN relaxation of a strained layer in the DFT code, 4 runs (20 atoms): 34 to 86 s each on 16 vCPUs (AMD EPYC, Intel Xeon).", "r²SCAN bands and permittivity of a strained layer in the DFT code, 2 runs (20 atoms): 97 to 143 s each on 16 vCPUs (AMD EPYC, Intel Xeon).", "r²SCAN, HSE06, dielectric-dependent hybrid and spin–orbit levels of a strained layer in the DFT code, 2 runs (20 atoms): 142 to 328 s each on 16 vCPUs (AMD EPYC, Intel Xeon).", "r²SCAN relaxation of the superlattice (120 atoms): 246 s on 16 vCPUs (Intel Xeon)."]}